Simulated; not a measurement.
{"formula": "NaBa2OsO6", "space_group": "Fm-3m", "property": "surface energy and work function", "of": {"face": "(1 0 0)", "terminations": ["half a plane of O, with 2 Ba at 0.19 Å beneath it as cut", "half a plane of O, with NaOsO4 at 1.88 Å beneath it as cut"]}, "method": {"name": "r²SCAN on a slab", "program": "dft", "known_error": "In our r²SCAN tests on four faces of Fe and Ni, work functions were 0.25 to 1.0 eV too low, and Fe's mean surface energy matched measurement; other magnets' are untested."}, "notes": ["The slab was started in the crystal's magnetic order, and no other was tried at the face.", "The surface stress is rough: in our test on one face of a metal, it went from 0.8 to 1.9 N/m with the mesh and the thickness.", "The moments are sizes, for each element's outermost atoms, however deep those lie. Each is within a sphere whose radius is about 0.4 of its atom's shortest bond, so a change in that bond at the face changes the value by that alone.", "The cut leaves half of one plane on each side, and a face that ends in a whole plane can have very different values.", "The cut breaks 29.2 Ba–O (2.93 Å), 4.4 Na–O (2.26 Å) and 1.5 Os–O (1.88 Å) bonds per nm², for the two new faces together.", "The slab's two sides differ, so its energy and stress are their means, and any pair of numbers is in the order of the terminations.", "The slab is bare and stoichiometric. A learned potential (PET-OMat) chose its cut and starting positions, from which r²SCAN relaxed it, with its middle held. A reconstruction may have been missed, and no other thickness was tried.", "The values leave out spin–orbit coupling.", "The remaining notes are on the crystal's structure and ground state.", "Without a U, r²SCAN can turn an insulating oxide or halide with moments into a metal.", "The magnetic orders were compared without spin–orbit coupling, which is strong on Os, and can change which is lowest.", "r²SCAN can give a metal moments that are too large, or that the real one lacks, and can choose the wrong order."], "caution": "The crystal's structure or ground state is in some doubt; see the notes after the results.", "values": {"mean_surface_energy_J_per_m2": 1.0, "work_function_eV": [2.14, 5.55], "mean_tensile_surface_stress_averaged_over_directions_N_per_m": 0.6, "outer_atoms_move_out_from_slab_middle_A": [{"O": 0.04}, {"O": -0.22}], "moment_within_spheres_of_topmost_atoms_μB": [{"Os": 0.85}, {"Os": 0.07}], "their_moment_within_spheres_in_the_crystal_μB": [{"Os": 0.44}, {"Os": 0.44}]}, "structure": {"cell": {"a": 8.278}, "sites": [["Na", "4a", 0, 0, 0], ["Ba", "8c", 0.25, 0.25, 0.25], ["Os", "4b", 0.5, 0.5, 0.5], ["O", "24e", 0.2728, 0, 0]], "relaxed_in": "r²SCAN", "starting_structure": "a measured one from the Crystallography Open Database", "slab": {"atoms": 60, "thickness_A": 12.4, "surface_cell": {"a": 8.28, "b": 8.28, "gamma": 90.0}}}, "ground_state": {"method": "r²SCAN", "program": "dft", "energy_above_hull_meV_per_atom": 0, "magnetic_order": "ferromagnetic"}, "notes_on_the_results": {"notes": ["Another cut of this face gives 0.96 J/m², as the mean of its two sides.", "Another cut of this face gives 0.96 J/m².", "The remaining notes are on the crystal's structure and ground state.", "The Os ions lie on a symmetry axis and, by a rough count from the net moment, may have their d level partly filled. Uniform strains that split it led to no clearly lower state, but no run started from a Jahn–Teller distortion that alternates from ion to ion. So r²SCAN could have missed a gap that needs such a distortion, or an order of the orbitals or charges."]}, "run_times": {"this_property": ["The learned potential PET-OMat, first guess at the structure, which DFT may not use (10 atoms): 10 s on 4 vCPUs (AMD EPYC).", "The learned potential PET-OMat, screening and relaxations of candidate slabs, 3 runs (at most 96 atoms): from 1.7 min (1 face) to 3.3 min (7 faces) on 16 vCPUs, summing to 7.1 min.", "r²SCAN relaxation in a fixed cell, 6 runs (spin-polarised, cell with vacuum): from 48 s (30 atoms, 49 k-points, 6 steps) to 2.7 min (60 atoms, 25 k-points, 6 steps) on 16 vCPUs (AMD EPYC), summing to 11 min.", "r²SCAN single point, 11 runs (spin-polarised): from 30 s (10 atoms, 1,400 k-points) to 3.2 min (60 atoms, 49 k-points, cell with vacuum) on 16 vCPUs (AMD EPYC), summing to 18 min.", "Together these used 9.6 vCPU-hours.", "These runs were for 6 cuts of its faces together."]}}